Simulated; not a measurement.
{"formula": "Ca2LaZn4", "space_group": "Immm", "property": "Bader charges", "method": {"name": "r²SCAN, with Bader's analysis of the density", "program": "our DFT code", "known_error": "In our tests on over 100 crystals, our DFT code's and VASP's mean charges of an element differed by 0.01 e in the median, and by about 0.3 e at most, in perchlorates, where our DFT code's match a calculation with all the electrons."}, "notes": ["Sites are numbered by element in the order of the structure's list, and are given only where an element's atoms differ by 0.05 e or more.", "A Bader charge is not an oxidation state: in a salt it's usually smaller, and in an alloy it also counts how the atoms share the space.", "Our own script averages the atoms' charges, and gives any maximum of the density on a bond between two like atoms of a non-metal or metalloid to those atoms.", "Electrons between the atoms, as in an electride, count as an atom's unless the density has a maximum there."], "values": {"mean_charges_e": {"Ca": 1.31, "La": 1.38, "Zn": -1.0}, "charges_of_unlike_sites_e": {"Zn1": -1.24, "Zn2": -0.77}, "mean_basin_volumes_Å3": {"Ca": 16.9, "La": 24.4, "Zn": 28.9}}, "structure": {"cell": {"a": 3.987, "b": 4.519, "c": 19.298}, "sites": [["Ca", "4i", 0, 0, 0.312], ["La", "2b", 0, 0.5, 0.5], ["Zn", "4i", 0, 0, 0.1346], ["Zn", "4j", 0.5, 0, 0.4337]], "relaxed_in": "r²SCAN", "starting_structure": "a calculated one from the Alexandria database"}, "ground_state": {"method": "r²SCAN", "program": "our DFT code", "energy_above_hull_meV_per_atom": 18, "magnetic_order": "none"}, "run_times": {"this_property": ["Our DFT code, r²SCAN single point with Bader charges (7 atoms, 512 k-points): 34 s on 4 vCPUs (AMD EPYC)."]}}